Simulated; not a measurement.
{"material": "amorphous La₂Si₂O₇", "defect": "V in place of La", "method": "These results are calculated by density functional theory, in the hybrid HSE06 unless a key names another functional. The film is modelled by 6 periodic cells, with no surface, which were chosen from 8 for a low energy, a wide gap and few dangling bonds. First the learned potential PET-MAD-S 1.6 quenched them from the melt at about 70 K/ps, with springs to keep hot anions from pairing. r²SCAN then aged each by keeping whichever of over 100 local disturbances lowered it, and r²SCAN+rVV10 relaxed it to zero stress. Plain r²SCAN then relaxed its atoms once more. Each site is a random La atom of a cell. The film only relaxes about the defect, and isn't melted or annealed with it, so an impurity that was there during growth may be bonded otherwise. Our plane-wave PAW DFT code relaxed each charge at fixed volume and spin, first in r²SCAN (500 eV) from distorted starts and from the neighbouring charges' structures, and then in HSE06 (450 eV) from the best of those, at Γ. Spin–orbit coupling and zero-point motion are left out. Charged cells have Kumagai and Oba's correction, and vertical levels that of Gake et al., both in our own code, with the film's dielectric constants from perturbation theory in r²SCAN, at Γ in one to three of its cells.", "known_error": "In our tests, mostly on vacancies, H and main-group guests in oxides and nitrides, a site's thermodynamic level in HSE06 moved by 0.05 eV in VASP at the same structures (root mean square), by 0.2 in a cell four times as large, and by 0.2 with 60% more starts, which moved a mean of six sites by 0.1. Most hardly moved, and a few by 1 eV or more. Those starts moved HSE06's vertical levels by 0.4 eV, and formation energies in both HSE06 and r²SCAN by 0.2, apart from two sites in Si₃N₄. Where we compared them, HSE06's gaps of such cells lay from about 1.5 eV under measured ones (SiO₂ and AlN) to about 1 over (Nb₂O₅), so whether a level near an edge is in a real film's gap isn't settled.", "check_against_measurements": "In HSE06, eleven vertical levels in amorphous oxides were 0.9 eV from measured absorption, photoemission and detrapping energies (root mean square), which misses our bar of 0.6, though an absorption also has the attraction that these leave out. The error in a change was 1.2 eV, against 2.1 for predicting none. HSE06's thermodynamic levels in two silicate glasses failed against redox potentials in melts: under 80% of pairs were in order, and changes were worse than predicting none. A melt compensates each charge and these cells don't, and the errors follow the defect's charge, by about 1 eV for each unit.", "definitions": "A level is the Fermi level at which two relaxed charges are equal in energy, whatever barrier lies between them. A vertical level keeps the atoms of its first charge, and has no attraction between electron and hole. Each method's edges are its own highest filled and lowest empty levels of the same cell with nothing added. They can be tail states, and they and the film's own traps can lie on the miscoordinated atoms that a fast quench leaves. U is the level at which a charge gains an electron less that at which it loses one. It is given only at sites where every carrier is on or beside the defect, and the spin on the V changes in both steps with no bond between anions made or broken, so its mean needn't be the difference of the mean levels. A carrier counts as spread if under about half of it lies in a sphere of 15 atoms' volume. So small a cell can't hold a shallow, hydrogen-like state. A state with no unpaired electron is spin-restricted. Each method has its own state of each charge, which is the lowest that it found, except that one with a spread carrier has to be 0.7 eV lower to count, and one with a carrier trapped elsewhere 0.5 eV. Charges that weren't tried can be lower, as the film itself can trap further carriers. A bond is any contact within 0.45 Å of the covalent radii's sum that no third atom bridges at over 80°. Formation energies have the Fermi level at the method's own valence edge, and exchange atoms with bcc V and double hcp La. They leave out what the glass itself gained, where undoing the defect shows a gain. If the V held all the change, its formal valence would be the charge plus 3. An atom's spin or share is that in its Voronoi cell.", "charges_tried": ["+2", "+1", "0", "−1"], "site": "6 of 6", "place_angstrom": [4.55, 1.27, 8.06], "bonds_of_the_La_that_was_there_in_r2scan": "O at 2.33, O at 2.37, O at 2.47, O at 2.51, O at 2.51, O at 2.61, O at 2.71 Å", "the_host_cells_atoms_by_number_of_bonds_in_r2scan": {"La": {"6": 3, "7": 9, "8": 8}, "O": {"2": 5, "3": 45, "4": 20}, "Si": {"4": 20}}, "structure_before_relaxing_made_from_the_r2scan_host": {"lattice_angstrom": [[11.977, -0.311, 0.285], [-0.309, 11.547, -0.32], [0.277, -0.315, 11.584]], "positions_angstrom": {"La1": [6.48, 7.74, 9.42], "La2": [6.66, 2.02, 5.07], "La3": [6.73, 9.96, 1.28], "La4": [5.47, 8.17, 4.59], "La5": [9.79, 0.38, -0.18], "La6": [0.75, 9.2, 0.28], "La7": [9.28, 1.43, 8.03], "La8": [9.36, 7.27, 3.29], "La9": [0.95, -0.21, 9.03], "La10": [10.35, 4.17, 1.32], "La11": [0.18, 10.12, 3.99], "La12": [3.38, 5.8, 7.99], "La13": [1.19, 6.81, 2.99], "La14": [9.71, 8.81, 7.21], "La15": [10.14, 1.26, 3.69], "La16": [2.3, 3.26, 2.92], "La17": [10.43, 4.46, 5.61], "La18": [10.85, 5.68, 9.47], "La19": [4.13, 1.22, 0.53], "O20": [10.9, 0.72, 9.35], "O21": [4.3, 6.11, 5.93], "O22": [7.11, 6.42, 4.7], "O23": [6.88, 0.84, 7.22], "O24": [5.88, 3.31, 6.88], "O25": [1.76, 9.28, 9.64], "O26": [8.2, 0.31, 10.0], "O27": [4.76, 9.42, 2.6], "O28": [12.27, -0.19, 2.82], "O29": [6.24, 9.87, 10.7], "O30": [9.47, 3.77, 10.65], "O31": [1.03, 2.46, 6.84], "O32": [11.06, 7.54, 11.03], "O33": [10.6, 5.21, 3.43], "O34": [10.61, 9.65, 9.42], "O35": [6.36, 10.16, 8.28], "O36": [7.37, 7.7, 7.06], "O37": [9.0, 10.79, 2.36], "O38": [4.6, 4.47, 3.8], "O39": [3.07, 10.6, 7.9], "O40": [2.05, 1.42, 4.75], "O41": [12.03, 2.73, 4.66], "O42": [4.12, 8.09, 8.87], "O43": [1.0, 4.77, 1.53], "O44": [1.9, 1.77, 1.2], "O45": [6.54, 0.85, 1.4], "O46": [1.96, 8.95, 2.43], "O47": [4.11, 1.54, 3.18], "O48": [1.06, 5.03, 7.97], "O49": [8.48, 10.72, 6.93], "O50": [2.17, 5.01, 4.57], "O51": [11.52, 7.1, 7.72], "O52": [6.55, 3.22, 2.64], "O53": [7.26, 5.24, 10.86], "O54": [7.47, 9.0, 3.43], "O55": [11.27, 1.8, 1.48], "O56": [9.02, 2.71, 5.3], "O57": [3.42, 3.42, 8.47], "O58": [4.2, 3.59, 1.38], "O59": [4.5, 0.99, 5.71], "O60": [8.79, 9.69, -0.13], "O61": [8.8, 2.25, 1.72], "O62": [9.44, 6.7, 5.76], "O63": [9.03, 7.57, 9.39], "O64": [5.59, 0.6, 10.04], "O65": [7.43, 3.43, 8.99], "O66": [1.95, 6.67, 11.94], "O67": [12.51, -0.58, 11.76], "O68": [2.17, 8.09, 7.31], "O69": [0.2, 9.83, 6.65], "O70": [2.98, 1.52, 10.12], "O71": [0.68, 7.87, 5.06], "O72": [5.75, 5.52, 8.5], "O73": [10.85, 3.44, 7.93], "O74": [9.69, 9.52, 4.64], "O75": [3.6, 6.93, 3.56], "O76": [2.86, 10.77, 3.8], "O77": [0.92, 2.81, 9.33], "O78": [5.92, 5.64, 1.75], "O79": [5.99, 10.03, 5.71], "O80": [2.6, 4.29, 10.76], "O81": [3.07, 10.71, 0.98], "O82": [12.04, 4.78, 11.23], "O83": [7.89, 5.05, 6.98], "O84": [8.52, 6.01, 1.39], "O85": [11.41, 8.09, 2.69], "O86": [8.15, 0.09, 4.7], "O87": [11.52, 0.4, 5.7], "O88": [6.63, 7.78, 0.38], "O89": [7.19, 2.75, 11.6], "Si90": [0.62, 1.9, 5.38], "Si91": [2.9, 9.1, 8.48], "Si92": [7.22, 2.29, 1.43], "Si93": [6.64, 4.35, 7.83], "Si94": [7.87, 3.77, 10.53], "Si95": [0.68, 8.25, 6.63], "Si96": [6.78, -0.47, 9.98], "Si97": [7.84, 6.48, 6.12], "Si98": [3.25, 9.93, 2.38], "Si99": [8.46, 10.24, 3.81], "Si100": [5.3, 4.27, 2.32], "Si101": [7.05, 6.28, 0.76], "Si102": [0.5, 1.01, 1.19], "Si103": [1.53, 5.15, 11.66], "Si104": [9.93, 8.52, 10.4], "Si105": [0.46, 3.54, 7.94], "Si106": [3.66, 5.65, 4.53], "Si107": [6.85, 10.77, 6.81], "Si108": [3.55, 0.76, 4.46], "Si109": [2.51, 3.01, 9.75], "V110": [4.55, 1.27, 8.06]}}, "gap_in_hse06_ev": 5.77, "gap_in_r2scan_ev": 4.46, "levels": [{"charges": "+2/+1", "above_valence_edge_in_hse06_ev": 0.97, "below_conduction_edge_in_hse06_ev": 4.8, "above_valence_edge_in_r2scan_ev": 0.79}, {"charges": "+1/0", "above_valence_edge_in_hse06_ev": 2.24, "below_conduction_edge_in_hse06_ev": 3.53, "above_valence_edge_in_r2scan_ev": 1.79}, {"charges": "0/−1", "above_valence_edge_in_hse06_ev": 3.72, "below_conduction_edge_in_hse06_ev": 2.04, "above_valence_edge_in_r2scan_ev": 2.95}], "vertical_levels": [{"from_charge": "+2", "to_charge": "+1", "above_valence_edge_in_hse06_ev": 2.35, "below_conduction_edge_in_hse06_ev": 3.42}, {"from_charge": "+1", "to_charge": "+2", "above_valence_edge_in_hse06_ev": -0.29, "below_conduction_edge_in_hse06_ev": 6.06, "notes_on_hse06": ["Here it lies within the valence band."]}, {"from_charge": "+1", "to_charge": "0", "above_valence_edge_in_hse06_ev": 3.76, "below_conduction_edge_in_hse06_ev": 2.01}, {"from_charge": "0", "to_charge": "+1", "above_valence_edge_in_hse06_ev": 0.81, "below_conduction_edge_in_hse06_ev": 4.95}, {"from_charge": "0", "to_charge": "−1", "above_valence_edge_in_hse06_ev": 5.4, "below_conduction_edge_in_hse06_ev": 0.37}, {"from_charge": "−1", "to_charge": "0", "above_valence_edge_in_hse06_ev": 2.43, "below_conduction_edge_in_hse06_ev": 3.34}], "u_by_charge_in_hse06_ev": {"+1": 1.27, "0": 1.49}, "states_in_hse06": [{"charge": "+2", "unpaired_electrons": 0, "lowest_of_the_charges_tried_at_fermi_levels": "below 0.97 eV", "formation_energy_in_r2scan_ev": 2.26, "correction_included_in_hse06_ev": 0.17, "bonds_of_the_added_V": "O at 1.77, O at 1.78, O at 1.79, O at 1.79, O at 1.89 Å", "other_minima": [{"uncorrected_energy_over_this_in_hse06_ev": 0.35, "unpaired_electrons": 2, "carriers": "some trapped elsewhere in the film"}], "unpaired_electrons_tried_in_either_method": [0, 2], "starts": {"HSE06": 2, "r²SCAN": 14}, "largest_force_ev_per_angstrom": 0.039, "relaxed_positions_of_atoms_that_moved_over_0.15_angstrom": {"La1": [6.64, 7.73, 9.54], "La2": [6.56, 2.13, 5.03], "La3": [6.37, 9.96, 1.38], "La4": [5.55, 7.99, 4.75], "La5": [9.58, 0.2, 0.12], "La6": [0.73, 9.0, 0.2], "La7": [9.53, 1.49, 8.3], "La9": [0.75, -0.12, 9.21], "La10": [10.46, 4.07, 1.23], "La12": [3.54, 5.96, 8.11], "La15": [9.94, 1.27, 3.65], "La16": [2.24, 3.08, 3.07], "La17": [10.37, 4.43, 5.47], "O20": [10.88, 0.85, 9.86], "O21": [4.15, 5.98, 5.97], "O22": [7.24, 6.32, 4.74], "O23": [6.18, 0.65, 7.37], "O24": [6.13, 3.44, 6.76], "O25": [1.9, 9.48, 9.69], "O27": [4.77, 9.22, 2.95], "O28": [11.89, -0.19, 3.04], "O29": [6.07, 9.94, 10.76], "O30": [9.51, 3.94, 10.67], "O31": [1.33, 3.14, 6.39], "O35": [6.48, 10.03, 8.36], "O36": [7.49, 7.77, 6.99], "O37": [8.71, 10.82, 2.23], "O39": [3.5, 10.68, 8.12], "O40": [1.67, 1.03, 4.96], "O41": [11.82, 2.47, 4.63], "O43": [1.25, 4.64, 1.43], "O44": [1.92, 1.31, 1.6], "O45": [6.47, 0.93, 1.28], "O46": [2.01, 9.1, 2.34], "O47": [4.14, 1.68, 4.16], "O48": [1.34, 5.17, 8.16], "O49": [8.32, 11.01, 6.93], "O50": [2.07, 5.01, 4.4], "O51": [11.64, 7.2, 7.72], "O56": [8.87, 2.83, 5.06], "O57": [3.89, 2.28, 8.69], "O58": [4.14, 3.29, 1.53], "O59": [3.74, 0.74, 6.57], "O60": [8.59, 9.5, -0.24], "O62": [9.58, 6.8, 5.7], "O63": [9.09, 7.5, 9.26], "O64": [5.46, 0.52, 9.8], "O66": [2.07, 6.51, 11.67], "O67": [12.37, -0.81, 12.0], "O68": [2.27, 8.33, 7.33], "O70": [2.5, 1.21, 10.51], "O71": [0.86, 7.92, 5.05], "O73": [11.09, 3.62, 7.9], "O74": [9.68, 9.76, 4.56], "O76": [2.9, 10.71, 4.06], "O77": [1.22, 2.61, 8.84], "O78": [5.71, 5.52, 1.62], "O80": [2.73, 4.02, 10.52], "O81": [3.73, 10.82, 1.36], "O82": [12.17, 4.55, 11.14], "O83": [8.13, 5.16, 7.07], "O84": [8.33, 6.08, 1.48], "O86": [7.96, 0.11, 4.63], "O87": [11.4, 0.88, 6.78], "O88": [6.38, 7.78, 0.43], "Si90": [0.48, 1.99, 5.62], "Si91": [3.01, 9.15, 8.58], "Si93": [6.82, 4.42, 7.8], "Si97": [8.01, 6.52, 6.12], "Si98": [3.37, 9.93, 2.64], "Si101": [6.89, 6.3, 0.79], "Si102": [0.4, 0.84, 1.38], "Si103": [1.69, 4.95, 11.51], "Si105": [0.73, 3.75, 7.76], "Si107": [6.73, 10.72, 6.88], "Si108": [3.28, 0.65, 5.02], "Si109": [2.59, 2.58, 9.72], "V110": [4.57, 0.71, 8.15]}}, {"charge": "+1", "unpaired_electrons": 1, "carriers": "on or beside the defect", "lowest_of_the_charges_tried_at_fermi_levels": "above 0.97 eV and below 2.24 eV", "formation_energy_in_r2scan_ev": 3.05, "correction_included_in_hse06_ev": -0.05, "bonds_of_the_added_V": "O at 1.72, O at 1.86, O at 1.90, O at 1.91, O at 2.10 Å", "atoms_with_most_spin": [{"atom": "V110", "spin": 0.96}], "unpaired_electrons_tried_in_either_method": [1], "starts": {"HSE06": 1, "r²SCAN": 10}, "largest_force_ev_per_angstrom": 0.046, "relaxed_positions_of_atoms_that_moved_over_0.15_angstrom": {"La3": [6.53, 9.97, 1.33], "La4": [5.52, 8.0, 4.59], "La5": [9.69, 0.29, -0.01], "La7": [9.44, 1.45, 8.15], "La9": [0.81, -0.14, 9.04], "La12": [3.52, 5.73, 7.95], "La15": [9.99, 1.26, 3.66], "La16": [2.28, 3.07, 3.06], "La19": [4.1, 1.23, 0.35], "O20": [10.9, 0.77, 9.59], "O23": [6.05, 0.54, 7.27], "O24": [6.22, 3.4, 6.74], "O25": [1.88, 9.41, 9.71], "O27": [4.76, 9.42, 2.84], "O31": [1.13, 3.16, 6.44], "O35": [6.47, 9.98, 8.35], "O36": [7.53, 7.73, 7.07], "O37": [8.81, 10.83, 2.27], "O39": [3.58, 10.37, 8.09], "O40": [1.64, 1.15, 4.88], "O41": [11.87, 2.6, 4.49], "O42": [4.11, 7.88, 9.05], "O43": [1.11, 4.66, 1.59], "O45": [6.42, 0.9, 1.3], "O46": [2.0, 9.13, 2.42], "O47": [4.17, 1.68, 4.37], "O48": [1.13, 5.18, 8.23], "O49": [8.25, 10.98, 6.9], "O50": [2.13, 4.99, 4.41], "O56": [8.92, 2.81, 5.03], "O57": [3.63, 3.54, 8.44], "O58": [4.2, 3.3, 1.53], "O59": [3.37, 0.74, 6.78], "O62": [9.57, 6.82, 5.69], "O64": [5.54, 0.49, 9.83], "O65": [7.58, 3.48, 8.98], "O66": [1.97, 6.5, 11.88], "O70": [3.15, 1.31, 9.7], "O72": [5.94, 5.57, 8.39], "O73": [10.93, 3.57, 7.98], "O74": [9.69, 9.75, 4.59], "O76": [2.86, 10.77, 4.12], "O77": [1.12, 2.63, 8.96], "O78": [5.8, 5.53, 1.66], "O79": [5.95, 9.8, 5.77], "O80": [2.56, 3.91, 10.79], "O81": [3.39, 11.03, 1.36], "O82": [12.07, 4.61, 11.27], "O83": [8.17, 5.13, 7.03], "O86": [7.96, 0.09, 4.63], "O87": [11.22, 0.89, 6.42], "O88": [6.5, 7.77, 0.45], "Si90": [0.42, 2.07, 5.49], "Si91": [2.97, 8.92, 8.64], "Si93": [6.86, 4.4, 7.78], "Si97": [8.01, 6.52, 6.13], "Si98": [3.31, 10.07, 2.64], "Si103": [1.58, 4.94, 11.66], "Si105": [0.57, 3.73, 7.86], "Si107": [6.65, 10.68, 6.86], "Si108": [3.22, 0.69, 5.18], "Si109": [2.66, 2.89, 9.5], "V110": [4.43, 0.45, 8.29]}}, {"charge": "0", "unpaired_electrons": 2, "carriers": "on or beside the defect", "lowest_of_the_charges_tried_at_fermi_levels": "above 2.24 eV and below 3.72 eV", "formation_energy_in_r2scan_ev": 4.84, "bonds_of_the_added_V": "O at 1.89, O at 1.90, O at 1.95, O at 2.10, O at 2.25 Å", "atoms_with_most_spin": [{"atom": "V110", "spin": 1.85}], "unpaired_electrons_tried_in_either_method": [0, 2], "starts": {"HSE06": 2, "r²SCAN": 12}, "largest_force_ev_per_angstrom": 0.022, "relaxed_positions_of_atoms_that_moved_over_0.15_angstrom": {"La2": [6.5, 2.0, 5.11], "La7": [9.43, 1.38, 8.03], "La15": [9.98, 1.26, 3.64], "La16": [2.31, 3.11, 3.03], "La17": [10.32, 4.44, 5.52], "La19": [4.09, 1.23, 0.33], "O23": [6.29, 0.64, 7.2], "O24": [6.14, 3.46, 6.72], "O27": [4.75, 9.44, 2.76], "O31": [1.1, 3.08, 6.45], "O35": [6.42, 10.03, 8.32], "O37": [8.82, 10.83, 2.29], "O39": [3.4, 10.45, 8.16], "O40": [1.67, 1.19, 4.78], "O41": [11.88, 2.66, 4.43], "O42": [4.12, 7.91, 9.02], "O45": [6.41, 0.9, 1.32], "O47": [4.18, 1.69, 4.21], "O48": [1.1, 5.17, 8.17], "O49": [8.32, 10.84, 6.89], "O56": [8.9, 2.79, 5.08], "O57": [3.6, 3.52, 8.47], "O58": [4.21, 3.34, 1.49], "O59": [3.47, 0.8, 6.64], "O62": [9.55, 6.81, 5.7], "O64": [5.57, 0.57, 9.86], "O70": [3.04, 1.35, 9.82], "O72": [5.91, 5.59, 8.4], "O74": [9.7, 9.68, 4.57], "O76": [2.86, 10.79, 4.03], "O77": [1.07, 2.67, 8.99], "O78": [5.81, 5.55, 1.64], "O79": [5.94, 9.83, 5.75], "O80": [2.53, 3.99, 10.8], "O81": [3.29, 10.95, 1.23], "O83": [8.13, 5.14, 7.02], "O87": [11.19, 0.83, 6.19], "Si90": [0.41, 2.06, 5.4], "Si91": [2.96, 8.97, 8.61], "Si93": [6.82, 4.41, 7.78], "Si97": [7.98, 6.54, 6.13], "Si98": [3.28, 10.06, 2.56], "Si103": [1.56, 4.98, 11.67], "Si105": [0.54, 3.71, 7.84], "Si107": [6.69, 10.7, 6.82], "Si108": [3.25, 0.72, 5.07], "Si109": [2.61, 2.91, 9.55], "V110": [4.47, 0.62, 8.25]}}, {"charge": "−1", "unpaired_electrons": 3, "carriers": "on or beside the defect", "lowest_of_the_charges_tried_at_fermi_levels": "above 3.72 eV", "formation_energy_in_r2scan_ev": 7.79, "correction_included_in_hse06_ev": 0.27, "bonds_of_the_added_V": "O at 2.11, O at 2.12, O at 2.14, O at 2.16, O at 2.21 Å", "atoms_with_most_spin": [{"atom": "V110", "spin": 2.74}], "unpaired_electrons_tried_in_either_method": [1, 3], "starts": {"HSE06": 1, "r²SCAN": 21}, "largest_force_ev_per_angstrom": 0.049, "relaxed_positions_of_atoms_that_moved_over_0.15_angstrom": {"La2": [6.52, 1.92, 5.07], "La9": [1.16, -0.29, 9.1], "La12": [3.45, 5.64, 8.02], "O25": [1.7, 9.03, 9.74], "O29": [6.04, 10.12, 10.72], "O31": [0.99, 2.7, 6.68], "O39": [2.9, 10.38, 8.0], "O41": [11.98, 2.69, 4.51], "O42": [4.08, 7.92, 8.92], "O44": [1.93, 1.63, 1.38], "O47": [4.34, 1.61, 3.57], "O57": [3.57, 3.25, 8.55], "O59": [4.37, 1.08, 6.07], "O60": [8.66, 9.72, -0.23], "O64": [5.54, 0.8, 9.83], "O65": [7.57, 3.5, 8.98], "O68": [2.09, 7.89, 7.37], "O70": [2.8, 1.41, 10.3], "O76": [2.92, 10.83, 3.93], "O84": [8.42, 6.15, 1.42], "O88": [6.5, 7.82, 0.3], "Si91": [2.8, 8.88, 8.55], "Si96": [6.69, -0.33, 9.9], "Si108": [3.57, 0.81, 4.73], "V110": [5.04, 1.7, 7.97]}}]}